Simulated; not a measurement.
{"formula": "YFe2SiP", "space_group": "I4mm", "property": "plasma frequency and Fermi velocity", "method": {"name": "r²SCAN", "program": "The DFT code and BoltzTraP2 26.3.1", "known_error": "In our tests on 28 metals, its plasma frequencies missed the measured ones by 13% in the median and were mostly too high, most of all in the magnets Fe and FeSn, at 1.7 and 2.6 times the measured."}, "notes": ["BoltzTraP2 interpolated the bands from 620 irreducible k-points. The sums over the Fermi surface are at 300 K, without spin–orbit coupling. The plasma frequency is Drude's, unscreened. All electrons are taken to have one mean free path λ, which isn't calculated. Correlations that make electrons heavier are left out.", "These are the figures of the magnetic order that is given, and can change much with that order.", "The remaining notes are on the crystal's structure and ground state.", "r²SCAN puts the magnetic metals Cr, Fe and Co too low in energy beside many of their compounds, so one that has been made can seem unstable, most of all where that element is among its competing phases.", "r²SCAN can give a metal moments that are too large, or that the real one lacks, and can choose the wrong order."], "caution": "The crystal's structure or ground state is in some doubt; see the notes after the results.", "values": {"plasma_frequency_eV": 2.33, "rms_fermi_velocity_1e5_m_per_s": 2.41, "resistivity_times_mean_free_path_1e-16_ohm_m2": 24.4, "lowest_plasma_frequency_eV": 1.96, "highest_plasma_frequency_eV": 2.93, "resistivity_times_mean_free_path_along_best_axis_1e-16_ohm_m2": 17.0, "resistivity_times_mean_free_path_along_worst_axis_1e-16_ohm_m2": 31.1}, "structure": {"cell": {"a": 3.888, "c": 9.782}, "sites": [["Y", "2a", 0, 0, 0], ["Fe", "4b", 0, 0.5, 0.2446], ["Si", "2a", 0, 0, 0.3723], ["P", "2a", 0, 0, 0.6221]], "relaxed_in": "r²SCAN", "starting_structure": "a calculated one from the Open Quantum Materials Database"}, "ground_state": {"method": "r²SCAN", "program": "dft", "energy_above_hull_meV_per_atom": 154, "magnetic_order": "antiferromagnetic"}, "notes_on_the_results": {"notes": ["The plasma frequency is 1.96 eV in the ab plane and 2.93 along c, with a root mean square of 2.33. On their own k-mesh, these sums have 0.53 states per eV and atom at the Fermi level.", "The resistivity times λ is 31.1 × 10⁻¹⁶ Ω m² in the ab plane and 17.0 along c, with a harmonic mean of 24.4.", "The remaining notes are on the crystal's structure and ground state.", "In its magnetic order, a distortion strains the crystal by up to 1.4%, which is averaged out in the structure that is given."]}, "run_times": {"this_property": ["r²SCAN single point with band energies, 5 runs (10 atoms, 640 k-points, spin-polarised): from 27 s (bands at 100 k-points) to 51 s (bands at 620 k-points) on 16 vCPUs (AMD EPYC), summing to 3.4 min.", "BoltzTraP2, band interpolation and Boltzmann transport, 3 runs (10 atoms, 10 bands): from 3 s (100 irreducible k-points) to 5 s (620 irreducible k-points) on 4 vCPUs (AMD EPYC), summing to 12 s.", "Together these used 55 vCPU-minutes."]}}